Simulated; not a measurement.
{"formula": "La2ScMg6", "space_group": "P6/mmm", "property": "optical response and colour of a metal", "method": {"name": "r²SCAN", "program": "dft", "known_error": "In our tests on 21 metals, its reflectance near 633 nm missed the measured one by 4 percentage points in the median, but by 19 to 28 in copper, TiN and AuAl₂, and in an earlier test by 38 in VN."}, "notes": ["The spectrum is that of independent particles, without local fields or spin–orbit coupling. The free electrons' damping isn't calculated, but taken as 0.1 eV. The transitions between bands are smeared by 0.1 eV, and their lifetimes, which would smooth peaks and dips, are left out.", "A reflectance is a flat surface's at normal incidence, and the colour is that of its mirror reflection in daylight. They and ε are means over polarisations. The film is free-standing and has that mean ε, and the sunlight is AM1.5G. The sphere is far smaller than the wavelength, and a value for a range is a mean over photon energy. The dip is the lowest clear local minimum from 390 to 750 nm, and its place is only rough.", "r²SCAN misplaces the f levels of La, so the transitions from or to them are unreliable.", "The lowest plasmon is taken as the first energy at which ε₁ rises through zero with an ε₂ under 2, or under 5 if that zero is sharp. The strongest peak of energy loss can lie far higher. Over 8 eV ε₁ often grazes zero, so the plasmon can be many eV wide, and another zero could have counted. Its energy hasn't been tested against measurement."], "structure": {"cell": {"a": 9.182, "c": 3.296}, "sites": [["La", "2c", "1/3", "2/3", 0], ["Sc", "1a", 0, 0, 0], ["Mg", "6k", 0.3209, 0, 0.5]], "relaxed_in": "r²SCAN", "starting_structure": "a calculated one from the Alexandria database"}, "values": {"unscreened_plasma_energy_of_free_electrons_eV": 3.32, "least_unscreened_plasma_energy_over_polarisations_eV": 2.65, "polarisation_of_plasmon_and_onset": "along c", "lowest_plasmon_eV": 11.35, "interband_onset_eV": null, "reflectance_percent": {"450 nm": 67, "550 nm": 69, "633 nm": 64, "650 nm": 64}, "permittivity_at_633_nm": {"ε1": -10, "ε2": 17}, "dip_in_reflectance": {"wavelength_nm": 630, "reflectance_percent": 64}, "interband_ε2": {"0.5 eV": 69, "0.75 eV": 57, "1 eV": 47, "1.25 eV": 39, "1.5 eV": 28, "2 eV": 17, "3 eV": 6.9, "5 eV": 5.0}, "plasmonic_quality_−ε1/ε2_at_633_nm": 0.6, "colour_CIELAB": {"L*": 86, "a*": -3, "b*": 1, "C*": 4}, "sunlight_absorbed_by_an_opaque_piece_percent": 33, "daylight_through_a_10_nm_film_percent": 26, "width_of_hyperbolic_range_eV": 0.0, "absorption_of_a_small_sphere_in_water_um2_per_um3": {"400 to 700 nm": 20, "700 to 1350 nm": 4.3}, "mean_interband_ε2_from_800_to_2500_nm": 47}, "ground_state": {"method": "r²SCAN", "program": "dft", "energy_above_hull_meV_per_atom": 70, "magnetic_order": "none"}, "notes_on_the_results": {"notes": ["The free electrons' plasma energy is 3.32 eV (2.7 across c and 4.3 along c). The plasmon is given for light polarised along c, where the crystal conducts best. With the transitions between bands, the lowest plasmon lies at 11.35 eV, where that polarisation's ε₁ rises through zero and ε₂, with the free electrons' part, is 0.12.", "Up to 8 eV, the mean ε₂ of the transitions between bands has a local peak of 8.4 at 4.2 eV. For light polarised along c, the ε₂ of the transitions between bands is already over 1 at 0.3 eV, the lowest energy that is looked at, so no onset is given. A clear window, in which it stays under 1 just above the plasmon, is looked for only where the plasmon lies under 5 eV.", "At 633 nm, by axis, ε is −3.6 + 17i across c and −23 + 17i along c. Depending on the polarisation, it reflects 56% across c and 80% along c, a contrast of 24 points.", "Between 0.5 and 5 eV, a small sphere of it in water absorbs with its most prominent peak at 3.53 eV, where its cross-section for each volume is 81 μm² per μm³ and ε is −3.3 + 4.5i for the polarisation that absorbs most. By 5 eV that cross-section has risen further, to 108. The sphere's plasmon needs ε₁ near −3.5 and a small ε₂.", "From 0.45 eV to 0.66 eV, ε₁ is negative for one polarisation and positive for another, and that is the widest of several such stretches. But to count as hyperbolic it has to be larger in size than ε₂ in both, and no such range is 0.05 eV wide. Within that stretch it comes nearest at 0.53 eV, where ε is 6.6 + 70i across c and −57 + 85i along c."]}, "run_times": {"this_property": ["r²SCAN single point with independent-particle optics (9 atoms, 325 k-points, 144 bands, k·p interpolation between the k-points): 87 s on 4 vCPUs (AMD EPYC)."]}}